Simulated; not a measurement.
{"formula": "K2CrWN4", "space_group": "P1", "property": "relaxed structure and formation energy", "method": {"name": "r²SCAN", "program": "dft", "known_error": "On compounds other than oxides and halides in our tests, it missed measured formation enthalpies by 0.06 eV per atom and volumes by 1.6% on average. Its competing phases and elements may have used any of our builds. Put on one zero, their energies agreed within 0.13 meV per atom in nine of ten, but about one magnetic run in fifty ended in another state."}, "notes": ["A learned potential took the relaxation's first steps, and DFT finished it. No distortion of lower symmetry was looked for, except any that an order of spins or orbitals brings, so the crystal may be unstable against one.", "The values with spin–orbit coupling rest on a further run, with no atom moved and the spins started along c. All the others leave it out.", "The hull is built from a list of measured and predicted phases of these elements, in the same method. Most of those were relaxed by a learned potential and then loosely by DFT, which in a few left the potential's cell as it was.", "In our tests the cohesive energies of 22 transition metals missed by 0.4 eV per atom on average, and a compound carries its elements' errors in proportion.", "A label such as K1 counts that element's sites, in the structure's order.", "Our list of phases has no other structure of this formula, so none was compared.", "Its gap is called direct or indirect in the zone of the magnetic cell, which is twice as large as the crystal's primitive cell and folds its bands.", "r²SCAN can choose the wrong magnetic order, or give one to a crystal that really has none."], "caution": "Some of these results are doubtful; see the notes after them.", "structure": {"cell": {"a": 5.712, "b": 5.716, "c": 5.74, "alpha": 119.31, "beta": 119.82, "gamma": 90.05}, "sites": [["K", "1a", 0, 0, 0], ["K", "1a", 0.2501, 0.757, 0.4997], ["Cr", "1a", 0.5013, 0.5023, 0.9996], ["W", "1a", 0.7518, 0.2548, 0.5005], ["N", "1a", 0.1316, 0.4621, 0.7332], ["N", "1a", 0.5231, 0.378, 0.245], ["N", "1a", 0.6458, 0.2988, 0.7742], ["N", "1a", 0.7079, 0.8739, 0.2484]], "relaxed_in": "r²SCAN", "before_relaxation": {"source": "a calculated one from the Open Quantum Materials Database", "space_group": "I-4", "cell": {"a": 5.731, "c": 8.13}, "sites": [["K", "2a", 0, 0, 0], ["K", "2c", 0, 0.5, 0.25], ["Cr", "2b", 0, 0, 0.5], ["W", "2d", 0, 0.5, 0.75], ["N", "8g", 0.0996, 0.2459, 0.6224]]}}, "values": {"formation_energy_eV_per_atom": -0.631, "energy_above_hull_meV_per_atom": 36, "cohesive_energy_eV_per_atom": 4.67, "band_gap_eV": 0.47, "gap_is_direct": false, "least_direct_gap_eV": 0.76, "density_g_per_cm3": 4.58, "volume_Å3_per_atom": 16.77, "magnetic_order": "antiferromagnetic", "kind_of_order_is_decided_in_this_method": true, "net_moment_μB_per_formula_unit": 0.0, "formation_energy_with_spin_orbit_eV_per_atom": -0.625, "band_gap_with_spin_orbit_eV": 0.43, "dimensions_of_bonding": 3, "is_polar": true, "nearest_neighbours_Å": {"Cr–N": 1.81, "W–N": 1.86, "K–N": 2.87}, "neighbours": {"K1": "8 N (4 at 2.87 to 2.98 and 4 at 3.35 to 3.54 Å), 4 K (1 at 3.47, 2 at 3.52 and 1 at 3.57 Å) and 4 W (1 at 3.51, 2 at 3.52 and 1 at 3.53 Å) [4 more N at 3.76 to 3.87 Å]", "K2": "8 N (4 at 2.87 to 2.98 and 4 at 3.34 to 3.53 Å), 4 K (1 at 3.47, 2 at 3.52 and 1 at 3.57 Å) and 4 Cr (1 at 3.51, 2 at 3.52 and 1 at 3.53 Å) [2 more N at 3.75 to 3.76 Å]", "Cr": "4 N (2 at 1.81 and 2 at 1.82 Å) [CrN₄ tetrahedron]", "W": "4 N at 1.86 Å [WN₄ tetrahedron]", "N1, N2, N3 and N4": "1 Cr at 1.81 to 1.82 Å, 1 W at 1.86 Å (Cr–N–W 143 to 150°) and 4 K (2 at 2.87 to 2.98 and 2 at 3.34 to 3.54 Å)"}, "shortest_distances_of_other_pairs_Å": {"Cr–W": 3.49}, "lowest_mixture_of_other_formulas": [{"formula": "K15W7N19", "space_group": "P-1", "share_of_atoms": 0.569, "formation_energy_eV_per_atom": -0.636, "structure_is_from": "the Materials Project"}, {"formula": "CrN", "space_group": "Fm-3m", "share_of_atoms": 0.25, "formation_energy_eV_per_atom": -0.862, "structure_is_from": "the Materials Project"}, {"formula": "K3W2N5", "space_group": "I4_1", "share_of_atoms": 0.139, "formation_energy_eV_per_atom": -0.634, "structure_is_from": "the Materials Project"}, {"formula": "N2", "space_group": "Pa-3", "share_of_atoms": 0.042, "formation_energy_eV_per_atom": -0.016, "structure_is_from": "the Materials Project"}], "energy_above_that_mixture_meV_per_atom": 36}, "notes_on_the_results": {"notes": ["The crystal's relaxation began in space group I-4 with 8 atoms in the primitive cell, and didn't keep that symmetry.", "Through its 4 N, Cr shares corners with 4 W. Through its 4 N, W shares corners with 4 Cr. That count leaves out K.", "The formation energy is relative to bcc K, antiferromagnetic bcc Cr, bcc W and N₂ molecules.", "Without a U, the gap in r²SCAN of a compound with moments on an open d shell can be several times too narrow."]}, "run_times": {"relaxation_and_ground_state": ["The learned potential PET-OMat, first guess at the structure, which DFT may not use (8 atoms): 8 s on 4 vCPUs (AMD EPYC).", "r²SCAN single point, 7 runs (8 atoms): from 13 s (400 k-points, spin-polarised, light settings) to 40 s (432 k-points, spin-polarised, light settings) on 4 vCPUs, summing to 2.9 min.", "r²SCAN single point, 12 runs (spin-polarised): from 9 s (8 atoms, 8×8×8 k-mesh, light settings) to 1.9 min (16 atoms, 432 k-points) on 16 vCPUs, summing to 6.8 min.", "r²SCAN relaxation, 3 runs: from 7 s (8 atoms, 300 k-points, 5 steps) to 27 s (16 atoms, 75 k-points, spin-polarised, 6 steps) on 16 vCPUs, summing to 52 s.", "r²SCAN single point with band energies, 4 runs (16 atoms, spin-polarised): from 19 s (60 k-points, bands at 14 k-points) to 2.6 min (432 k-points, bands at 275 k-points) on 16 vCPUs (Intel Xeon), summing to 6.2 min.", "r²SCAN+SOC single point with band energies (16 atoms, 60 k-points, bands at 14 k-points): 40 s on 16 vCPUs (Intel Xeon).", "Together these used 4.1 vCPU-hours."]}}